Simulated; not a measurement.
{"formula": "LaFeO3", "space_group": "Pnma", "property": "the band gap in LAK, TASK, mTASK or HLE17, semilocal stand-ins for a hybrid", "method": {"name": "a meta-GGA made for gaps, starting from the crystal as relaxed in r²SCAN+U (U = 2.5 eV on Fe)", "program": "VASP 6.6.1", "settings": {"functional": "LAK"}, "run_in": "LAK", "in_general": "Each meta-GGA is self-consistent on the ground state's structure and magnetic order, without spin–orbit coupling. Against measured gaps, our mean signed errors for s–p semiconductors and for insulators over 4.5 eV were: TASK +0.1 and −0.5 eV, mTASK +0.4 and +0.5, LAK −0.2 and −2.4, HLE17 −0.3 and −1.7, and r²SCAN −0.6 and −2.5. All were low for oxides with empty d shells, and TASK averaged −0.7 in oxides and fluorides. VASP gives the levels, and our own scripts find the band edges. Any check in GPAW calls Libxc through a wrapper of our own for LAK and HLE17, and makes some of its PAW files afresh."}, "structure": {"cell": {"a": 5.588, "b": 7.869, "c": 5.557}, "sites": [["La", "4c", 0.0328, 0.25, 0.4928], ["Fe", "4a", 0, 0, 0], ["O", "4c", 0.4838, 0.25, 0.5769], ["O", "8d", 0.2154, 0.541, 0.716]], "relaxed_in": "r²SCAN+U (U = 2.5 eV on Fe)", "starting_structure": "a measured one from the Crystallography Open Database"}, "values": {"band_gap_in_LAK_in_eV": 2.14, "excess_of_the_least_direct_gap_over_the_band_gap_in_LAK_in_eV": 0.02}, "notes_on_the_results": {"notes": ["Band gap in LAK, by VASP, on the structure and in the magnetic order that r²SCAN+U gave: 2.14 eV, indirect, from the zone-boundary point k = (0, 0.5, 0.5) to Γ. The least direct gap is 2.16 eV, at the zone-boundary point k = (0, 0.5, 0.5). Here k is in the reciprocal axes of the conventional cell.", "Band gap in r²SCAN+U itself, by our DFT code in the ground state: 2.69 eV, direct, at the zone-boundary point k = (0, 0.5, 0.5).", "Moments within atomic spheres in LAK: Fe 3.88 μB (r²SCAN+U has 3.93)."]}, "run_times": {"this_calculation": ["VASP, LAK ground state and band-edge search, including its r²SCAN start (20 atoms, 36 k-points, spin-polarised): 67 min on 16 vCPUs (AMD EPYC)."]}}